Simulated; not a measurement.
{"material": "La₀.₅Y₀.₅LuO₃/YLuO₃ on LaInO₃(001)", "family": "junctions of perovskite oxides", "design": {"substrate": "LaInO3", "face": "001", "first": "La0.5Y0.5LuO3", "second": "YLuO3"}, "junction": "La₀.₅Y₀.₅LuO₃/YLuO₃ on LaInO₃(001)", "structure": "perovskite", "substrate": "LaInO₃", "face": "(001)", "method": {"program": "dft", "version": "0.2.0 for most permittivities and relaxations of superlattices for the spin–orbit shift of a valence edge with Lu 4f", "settings": "PAW at 520 eV. Each layer is relaxed in r²SCAN as a strained bulk crystal. Its band edges are those of a dielectric-dependent hybrid, which is PBE0 with its share of exact exchange set once to the inverse of the layer's electronic permittivity in r²SCAN. r²SCAN adds the shifts from a finer k-mesh and from spin–orbit coupling. The potentials at the atoms of an r²SCAN superlattice line up the two layers, whose middles are held while the interfaces relax, and the barriers are the mean of its two interfaces'. Its mesh is 2×2×2 wherever r²SCAN's shifts on that are within 0.02 eV of those on the hybrids' usual mesh."}, "check_against_measurements": {"summary": "The barrier for holes was compared with five measured junctions (Schafranek et al., 2011; Treske et al., 2015; Baniecki et al., 2017; Kim et al., 2019; Hoffmann et al., 2026), which are too few for a verdict. Two of the five are photoemission values that their authors think 0.3 and 0.4 eV too small, and two more junctions were left out since laboratories disagree. Its mean error was 0.58 eV in a value, more than the measured values' mean size of 0.34 eV, and 0.43 eV in a change between two junctions, which beats predicting no change (0.73 eV) only through one of the five. Two barriers calculated as 1.1 eV were measured as 0.16 and 0.30 eV, and one calculated as −0.54 eV as 0.15 eV. HSE06, which hadn't been chosen beforehand, did better on the same five, with 0.37 eV in a value and 0.16 eV in a change. The barrier for electrons did worse than predicting no change, with a mean error of 1.2 eV on six junctions, whose values were derived from valence offsets and gaps, or from tunnelling fits that their authors call underestimates (Kim et al., 2017 and 2019; Cho et al., 2021). Alloys and the gaps are unchecked.", "properties": {"barrier for holes": {"bar": "missed, with too few cases, an error in a change of 0.43 eV, against a bar of 0.35 and 0.73 for predicting no change, and an error in a value of 0.58 eV, against a bar of 0.17", "least_change_taken_as_resolved": "0.75 eV"}}, "failed": {"barrier for electrons": "an error in a change of 0.83 eV, against a bar of 0.13 and 0.27 for predicting no change"}}, "warnings": "An alloy is one small ordered cell, the interfaces are undoped, and the atoms don't vibrate. Whether a layer could be grown, or would relax its strain, separate or take another structure, is untested. Each bulk layer keeps a centre of inversion, so a ferroelectric is calculated unpolarised. The superlattice's free planes can polarise. In five junctions with a titanate, barring their moves in the plane changed the r²SCAN line-up by up to 0.05 eV. Relaxed in the DFT code's r²SCAN, eleven alloys' lattice constants lay from 0.1% below to 0.8% above the interpolated ones, so an alloy's strains can be out by that much. Two B cations in equal amounts are in rock-salt order, whose gap may be far from a random alloy's. The layers share an AO plane at one interface and a BO₂ plane at the other, and the barriers are the mean of the two. Those planes leave no charge even where the cations' valences differ, so any electron gas is left out.", "definitions": "The barrier for electrons is the second layer's conduction edge less the first's, and that for holes is the first's valence edge less the second's. Of the four methods, the last is the result. The substrate only sets the lattice in the plane. Strain is positive under tension, against a lattice that in an alloy is interpolated linearly between calculated ones.", "barriers_from_the_first_layer_into_the_second_eV": {"r²SCAN": {"electrons": -0.029, "holes": -0.02}, "HSE06": {"electrons": -0.247, "holes": -0.061}, "dielectric-dependent hybrid": {"electrons": -0.227, "holes": -0.014}, "that hybrid with spin–orbit coupling": {"electrons": -0.221, "holes": -0.008}}, "calculated_alignment": "between straddling and staggered, as one barrier is under 0.1 eV", "layers": [{"material": "La₀.₅Y₀.₅LuO₃", "is_an_ordered_model_of_an_alloy": true, "strains_along_the_cell_vectors_in_the_plane_percent": [0.09, 0.09], "principal_strains_in_the_plane_percent": [0.09, 0.09], "strain_along_the_growth_percent": 0.38, "mean_bonds_A": {"Lu–O": 2.212}, "warning": "The check against measurements took every spin–orbit shift from r²SCAN, so it doesn't test this layer's valence edge's, which is the hybrid's own.", "spin_orbit_shift_of_the_valence_edge": {"method": "the dielectric-dependent hybrid, in the DFT code's", "k_mesh": [2, 2, 2], "eV": 0.026}, "mean_B_O_B_angles_degrees": {"in the plane": 139.8, "across the plane": 135.4}, "electronic_permittivity_r2scan": 4.25, "share_of_exact_exchange": 0.235, "orbitals_of_the_edges_r2scan": {"valence": {"O 2p": 0.753, "Lu 5p": 0.006, "Lu 4f": 0.238}, "conduction": {"O 2s": 0.005, "O 2p": 0.047, "Lu 5d": 0.272, "La 5d": 0.175, "La 4f": 0.412, "Y 4d": 0.088}}, "gap_eV": {"r²SCAN": 4.699, "HSE06": 6.023, "dielectric-dependent hybrid": 6.601, "that hybrid with spin–orbit coupling": 6.569}, "structure_before_relaxing_A": {"symbols": ["O", "O", "O", "O", "O", "O", "O", "O", "O", "O", "O", "O", "Lu", "Lu", "Lu", "Lu", "La", "Y", "La", "Y"], "cell": [[5.839, 0.0, 0.0], [0.0, 5.839, 0.0], [0.0, 0.0, 8.24676]], "positions": [[1.313775, 1.605725, -0.206157], [4.233275, 1.313775, 0.206157], [1.605725, 4.525225, -0.206157], [4.525225, 4.233275, 0.206157], [0.291967, 0.0, 2.06169], [2.627533, 2.9195, 2.06169], [1.313775, 1.605725, 4.329537], [4.233275, 1.313775, 3.917223], [1.605725, 4.525225, 4.329537], [4.525225, 4.233275, 3.917223], [-0.291967, 0.0, 6.18507], [3.211467, 2.9195, 6.18507], [0.0, 0.0, 0.0], [2.9195, 2.9195, 0.0], [0.0, 0.0, 4.12338], [2.9195, 2.9195, 4.12338], [2.9195, 0.0, 2.06169], [0.0, 2.9195, 2.06169], [2.9195, 0.0, 6.18507], [0.0, 2.9195, 6.18507]]}, "structure_after_relaxing_A": {"symbols": ["O", "O", "O", "O", "O", "O", "O", "O", "O", "O", "O", "O", "Lu", "Lu", "Lu", "Lu", "La", "Y", "La", "Y"], "cell": [[5.839, 0.0, 0.0], [0.0, 5.839, 0.0], [0.0, 0.0, 8.282728]], "positions": [[1.094725, 1.833468, 7.673236], [4.035988, 1.118624, 0.519594], [1.803012, 4.720376, 7.763134], [4.744275, 4.005532, 0.609492], [0.679557, 0.440127, 2.070682], [2.078486, 3.204143, 2.070682], [1.094725, 1.833468, 4.750856], [4.035988, 1.118624, 3.62177], [1.803012, 4.720376, 4.660958], [4.744275, 4.005532, 3.531872], [5.159443, -0.440127, 6.212046], [3.760514, 2.634857, 6.212046], [0.0, -0.0, 0.0], [2.9195, 2.9195, 0.0], [0.0, -0.0, 4.141364], [2.9195, 2.9195, 4.141364], [2.972308, -0.281625, 2.070682], [-0.085874, 2.643149, 2.070682], [2.866692, 0.281625, 6.212046], [0.085874, 3.195851, 6.212046]]}}, {"material": "YLuO₃", "is_an_ordered_model_of_an_alloy": false, "strains_along_the_cell_vectors_in_the_plane_percent": [1.48, 1.48], "principal_strains_in_the_plane_percent": [1.48, 1.48], "strain_along_the_growth_percent": -1.05, "mean_bonds_A": {"Lu–O": 2.218}, "warning": "The check against measurements took every spin–orbit shift from r²SCAN, so it doesn't test this layer's valence edge's, which is the hybrid's own.", "spin_orbit_shift_of_the_valence_edge": {"method": "the dielectric-dependent hybrid, in the DFT code's", "k_mesh": [2, 2, 2], "eV": 0.02}, "mean_B_O_B_angles_degrees": {"in the plane": 137.4, "across the plane": 129.8}, "electronic_permittivity_r2scan": 4.14, "share_of_exact_exchange": 0.242, "orbitals_of_the_edges_r2scan": {"valence": {"O 2p": 0.796, "Lu 4f": 0.198}, "conduction": {"O 2s": 0.228, "O 2p": 0.008, "Lu 5s": 0.011, "Lu 6s": 0.199, "Lu 5d": 0.05, "Y 4s": 0.012, "Y 5s": 0.344, "Y 4d": 0.148}}, "gap_eV": {"r²SCAN": 4.65, "HSE06": 5.715, "dielectric-dependent hybrid": 6.36, "that hybrid with spin–orbit coupling": 6.34}, "structure_before_relaxing_A": {"symbols": ["O", "O", "O", "O", "O", "O", "O", "O", "O", "O", "O", "O", "Lu", "Lu", "Lu", "Lu", "Y", "Y", "Y", "Y"], "cell": [[5.839, 0.0, 0.0], [0.0, 5.839, 0.0], [0.0, 0.0, 8.06572]], "positions": [[1.313775, 1.605725, -0.201653], [4.233275, 1.313775, 0.201653], [1.605725, 4.525225, -0.201653], [4.525225, 4.233275, 0.201653], [0.291936, 0.0, 2.01643], [2.627564, 2.9195, 2.01643], [1.313775, 1.605725, 4.234513], [4.233275, 1.313775, 3.831207], [1.605725, 4.525225, 4.234513], [4.525225, 4.233275, 3.831207], [-0.291936, 0.0, 6.04929], [3.211436, 2.9195, 6.04929], [0.0, 0.0, 0.0], [2.9195, 2.9195, 0.0], [0.0, 0.0, 4.03286], [2.9195, 2.9195, 4.03286], [2.9195, 0.0, 2.01643], [0.0, 2.9195, 2.01643], [2.9195, 0.0, 6.04929], [0.0, 2.9195, 6.04929]]}, "structure_after_relaxing_A": {"symbols": ["O", "O", "O", "O", "O", "O", "O", "O", "O", "O", "O", "O", "Lu", "Lu", "Lu", "Lu", "Y", "Y", "Y", "Y"], "cell": [[5.839, 0.0, 0.0], [0.0, 5.839, 0.0], [0.0, 0.0, 8.051616]], "positions": [[1.050059, 1.873838, 7.495183], [3.969559, 1.045662, 0.556433], [1.869441, 4.793338, 7.495183], [4.788941, 3.965162, 0.556433], [0.826838, 0.454809, 2.012904], [2.092662, 3.374309, 2.012904], [1.050059, 1.873838, 4.582242], [3.969559, 1.045662, 3.469375], [1.869441, 4.793338, 4.582242], [4.788941, 3.965162, 3.469375], [5.012162, -0.454809, 6.038712], [3.746338, 2.464691, 6.038712], [-0.0, 0.0, -0.0], [2.9195, 2.9195, -0.0], [0.0, 0.0, 4.025808], [2.9195, 2.9195, 4.025808], [2.943646, -0.277927, 2.012904], [-0.024146, 2.641573, 2.012904], [2.895354, 0.277927, 6.038712], [0.024146, 3.197427, 6.038712]]}}], "superlattice": {"thicknesses_A": {"La₀.₅Y₀.₅LuO₃": 22.8, "YLuO₃": 26.2}, "atoms_held": [1, 3, 6, 8, 11, 14, 17, 20, 23, 26, 29, 31, 34, 36, 39, 42, 45, 48, 51, 53, 56, 59, 63, 66, 70, 73, 76, 79, 82, 85, 89, 92, 95, 98, 102, 105, 108, 111, 115, 118], "structure_before_relaxing_A": {"symbols": ["O", "O", "O", "O", "O", "O", "O", "O", "O", "O", "O", "O", "O", "O", "O", "O", "O", "O", "O", "O", "O", "O", "O", "O", "O", "O", "O", "O", "O", "O", "O", "O", "O", "Lu", "Lu", "Lu", "Lu", "Lu", "Lu", "Lu", "Lu", "Lu", "Lu", "Lu", "La", "La", "La", "Y", "Y", "Y", "La", "La", "Y", "Y", "Y", "O", "O", "O", "O", "O", "O", "O", "O", "O", "O", "O", "O", "O", "O", "O", "O", "O", "O", "O", "O", "O", "O", "O", "O", "O", "O", "O", "O", "O", "O", "O", "O", "O", "O", "O", "O", "O", "O", "O", "Lu", "Lu", "Lu", "Lu", "Lu", "Lu", "Lu", "Lu", "Lu", "Lu", "Lu", "Lu", "Lu", "Y", "Y", "Y", "Y", "Y", "Y", "Y", "Y", "Y", "Y", "Y", "Y", "Y"], "cell": [[5.839, 0.0, 0.0], [0.0, 5.839, 0.0], [0.0, 0.0, 48.945254]], "positions": [[1.094725, 1.833468, 48.335762], [1.094725, 1.833468, 7.673236], [1.094725, 1.833468, 15.955964], [4.035988, 1.118624, 8.802322], [4.035988, 1.118624, 17.08505], [1.803012, 4.720376, 48.42566], [1.803012, 4.720376, 7.763134], [1.803012, 4.720376, 16.045862], [4.744275, 4.005532, 8.89222], [4.744275, 4.005532, 17.174948], [0.679557, 0.440127, 2.070682], [0.679557, 0.440127, 10.35341], [0.679557, 0.440127, 18.636138], [2.078486, 3.204143, 2.070682], [2.078486, 3.204143, 10.35341], [2.078486, 3.204143, 18.636138], [1.094725, 1.833468, 4.750856], [1.094725, 1.833468, 13.033584], [1.094725, 1.833468, 21.316312], [4.035988, 1.118624, 3.62177], [4.035988, 1.118624, 11.904498], [4.035988, 1.118624, 20.187226], [1.803012, 4.720376, 4.660958], [1.803012, 4.720376, 12.943686], [1.803012, 4.720376, 21.226414], [4.744275, 4.005532, 3.531872], [4.744275, 4.005532, 11.8146], [4.744275, 4.005532, 20.097328], [5.159443, 5.398873, 6.212046], [5.159443, 5.398873, 14.494774], [3.760514, 2.634857, 6.212046], [3.760514, 2.634857, 14.494774], [3.760514, 2.634857, 22.777502], [0.0, 0.0, 0.0], [0.0, 0.0, 8.282728], [0.0, 0.0, 16.565456], [2.9195, 2.9195, 8.282728], [2.9195, 2.9195, 16.565456], [0.0, 0.0, 4.141364], [0.0, 0.0, 12.424092], [0.0, 0.0, 20.70682], [2.9195, 2.9195, 4.141364], [2.9195, 2.9195, 12.424092], [2.9195, 2.9195, 20.70682], [2.972308, 5.557375, 2.070682], [2.972308, 5.557375, 10.35341], [2.972308, 5.557375, 18.636138], [5.753126, 2.643149, 2.070682], [5.753126, 2.643149, 10.35341], [5.753126, 2.643149, 18.636138], [2.866692, 0.281625, 6.212046], [2.866692, 0.281625, 14.494774], [0.085874, 3.195851, 6.212046], [0.085874, 3.195851, 14.494774], [0.085874, 3.195851, 22.777502], [1.050059, 1.873838, 24.233973], [1.050059, 1.873838, 32.285589], [1.050059, 1.873838, 40.337205], [3.969559, 1.045662, 25.346839], [3.969559, 1.045662, 33.398455], [3.969559, 1.045662, 41.450071], [3.969559, 1.045662, 0.556433], [1.869441, 4.793338, 24.233973], [1.869441, 4.793338, 32.285589], [1.869441, 4.793338, 40.337205], [4.788941, 3.965162, 25.346839], [4.788941, 3.965162, 33.398455], [4.788941, 3.965162, 41.450071], [4.788941, 3.965162, 0.556433], [0.826838, 0.454809, 26.80331], [0.826838, 0.454809, 34.854926], [0.826838, 0.454809, 42.906542], [2.092662, 3.374309, 26.80331], [2.092662, 3.374309, 34.854926], [2.092662, 3.374309, 42.906542], [1.050059, 1.873838, 29.372648], [1.050059, 1.873838, 37.424264], [1.050059, 1.873838, 45.47588], [3.969559, 1.045662, 28.259781], [3.969559, 1.045662, 36.311397], [3.969559, 1.045662, 44.363013], [1.869441, 4.793338, 29.372648], [1.869441, 4.793338, 37.424264], [1.869441, 4.793338, 45.47588], [4.788941, 3.965162, 28.259781], [4.788941, 3.965162, 36.311397], [4.788941, 3.965162, 44.363013], [5.012162, 5.384191, 22.777502], [5.012162, 5.384191, 30.829118], [5.012162, 5.384191, 38.880734], [5.012162, 5.384191, 46.93235], [3.746338, 2.464691, 30.829118], [3.746338, 2.464691, 38.880734], [3.746338, 2.464691, 46.93235], [0.0, 0.0, 24.790406], [0.0, 0.0, 32.842022], [0.0, 0.0, 40.893638], [2.9195, 2.9195, 24.790406], [2.9195, 2.9195, 32.842022], [2.9195, 2.9195, 40.893638], [2.9195, 2.9195, -0.0], [0.0, 0.0, 28.816214], [0.0, 0.0, 36.86783], [0.0, 0.0, 44.919446], [2.9195, 2.9195, 28.816214], [2.9195, 2.9195, 36.86783], [2.9195, 2.9195, 44.919446], [2.943646, 5.561073, 26.80331], [2.943646, 5.561073, 34.854926], [2.943646, 5.561073, 42.906542], [5.814854, 2.641573, 26.80331], [5.814854, 2.641573, 34.854926], [5.814854, 2.641573, 42.906542], [2.895354, 0.277927, 22.777502], [2.895354, 0.277927, 30.829118], [2.895354, 0.277927, 38.880734], [2.895354, 0.277927, 46.93235], [0.024146, 3.197427, 30.829118], [0.024146, 3.197427, 38.880734], [0.024146, 3.197427, 46.93235]]}, "structure_after_relaxing_A": {"symbols": ["O", "O", "O", "O", "O", "O", "O", "O", "O", "O", "O", "O", "O", "O", "O", "O", "O", "O", "O", "O", "O", "O", "O", "O", "O", "O", "O", "O", "O", "O", "O", "O", "O", "Lu", "Lu", "Lu", "Lu", "Lu", "Lu", "Lu", "Lu", "Lu", "Lu", "Lu", "La", "La", "La", "Y", "Y", "Y", "La", "La", "Y", "Y", "Y", "O", "O", "O", "O", "O", "O", "O", "O", "O", "O", "O", "O", "O", "O", "O", "O", "O", "O", "O", "O", "O", "O", "O", "O", "O", "O", "O", "O", "O", "O", "O", "O", "O", "O", "O", "O", "O", "O", "O", "Lu", "Lu", "Lu", "Lu", "Lu", "Lu", "Lu", "Lu", "Lu", "Lu", "Lu", "Lu", "Lu", "Y", "Y", "Y", "Y", "Y", "Y", "Y", "Y", "Y", "Y", "Y", "Y", "Y"], "cell": [[5.839, 0.0, 0.0], [0.0, 5.839, 0.0], [0.0, 0.0, 48.945254]], "positions": [[1.231524, 1.7649, 48.177445], [1.094725, 1.833468, 7.673236], [1.082945, 1.837638, 15.96834], [4.035988, 1.118624, 8.802322], [4.052577, 1.135788, 17.090786], [2.000017, 4.848253, 48.520633], [1.803012, 4.720376, 7.763134], [1.785148, 4.70601, 16.029977], [4.744275, 4.005532, 8.89222], [4.704358, 4.038768, 17.229114], [0.720489, 0.435228, 2.078476], [0.679557, 0.440127, 10.35341], [0.728223, 0.433974, 18.642057], [2.082403, 3.186188, 2.047827], [2.078486, 3.204143, 10.35341], [2.087614, 3.187372, 18.671653], [1.074615, 1.84143, 4.741843], [1.094725, 1.833468, 13.033584], [1.239444, 1.763747, 21.500443], [4.040528, 1.130379, 3.633549], [4.035988, 1.118624, 11.904498], [4.194018, 1.203788, 20.09163], [1.782531, 4.709833, 4.676499], [1.803012, 4.720376, 12.943686], [2.003371, 4.846159, 21.157655], [4.697289, 4.040483, 3.478196], [4.744275, 4.005532, 11.8146], [4.890778, 3.951717, 20.207405], [5.15473, 5.395586, 6.210652], [5.159443, 5.398873, 14.494774], [3.755942, 2.639239, 6.206929], [3.760514, 2.634857, 14.494774], [3.748834, 2.502024, 22.775167], [0.065883, 0.007051, 0.000363], [0.0, 0.0, 8.282728], [0.004248, -0.003635, 16.57557], [2.9195, 2.9195, 8.282728], [2.904885, 2.921496, 16.585881], [-0.001848, -0.004004, 4.137623], [0.0, 0.0, 12.424092], [0.073374, 0.00518, 20.724504], [2.90133, 2.922426, 4.127324], [2.9195, 2.9195, 12.424092], [2.963469, 2.922957, 20.732873], [2.989953, 5.569818, 2.04493], [2.972308, 5.557375, 10.35341], [3.001153, 5.569647, 18.677038], [5.724583, 2.61788, 2.090062], [5.753126, 2.643149, 10.35341], [5.725835, 2.617137, 18.626675], [2.868697, 0.281655, 6.206013], [2.866692, 0.281625, 14.494774], [0.086694, 3.195387, 6.222864], [0.085874, 3.195851, 14.494774], [0.035462, 3.196434, 22.741772], [0.812594, 1.99136, 24.42676], [1.050059, 1.873838, 32.285589], [1.143947, 1.834304, 40.280914], [3.718029, 0.925948, 25.100926], [3.969559, 1.045662, 33.398455], [4.076712, 1.105818, 41.594361], [4.185555, 1.201063, 0.633251], [1.672649, 4.705676, 24.053146], [1.869441, 4.793338, 32.285589], [1.973688, 4.844454, 40.418378], [4.597722, 4.056344, 25.51548], [4.788941, 3.965162, 33.398455], [4.913126, 3.903342, 41.310964], [4.896116, 3.941785, 0.501897], [0.815255, 0.423865, 26.758416], [0.826838, 0.454809, 34.854926], [0.796632, 0.42727, 42.927463], [2.097684, 3.373873, 26.811659], [2.092662, 3.374309, 34.854926], [2.078848, 3.377084, 42.885828], [1.193648, 1.818885, 29.431007], [1.050059, 1.873838, 37.424264], [0.809404, 1.988917, 45.263865], [4.13166, 1.1293, 28.05639], [3.969559, 1.045662, 36.311397], [3.720974, 0.933821, 44.567073], [2.029169, 4.864593, 29.262955], [1.869441, 4.793338, 37.424264], [1.671098, 4.714313, 45.624357], [4.977607, 3.875458, 28.434153], [4.788941, 3.965162, 36.311397], [4.594741, 4.050322, 44.200455], [4.999992, 5.379813, 22.71995], [5.040556, 5.413186, 30.814318], [5.012162, 5.384191, 38.880734], [4.990749, 5.382801, 46.95939], [3.769762, 2.448604, 30.826106], [3.746338, 2.464691, 38.880734], [3.741388, 2.497028, 46.904779], [-0.092166, -0.002046, 24.760822], [0.0, 0.0, 32.842022], [0.033971, 0.001971, 40.89773], [2.843253, 2.927675, 24.771593], [2.9195, 2.9195, 32.842022], [2.966489, 2.919848, 40.894828], [2.956975, 2.923069, -0.006114], [0.060241, 0.00194, 28.800873], [0.0, 0.0, 36.86783], [-0.099001, 0.00102, 44.923871], [2.992879, 2.922565, 28.802777], [2.9195, 2.9195, 36.86783], [2.833674, 2.926457, 44.917307], [2.934538, 5.562895, 26.791194], [2.943646, 5.561073, 34.854926], [2.923148, 5.553577, 42.901199], [5.837617, 2.640791, 26.781474], [5.814854, 2.641573, 34.854926], [5.824849, 2.648355, 42.914048], [2.89386, 0.28347, 22.78434], [2.88271, 0.295322, 30.856269], [2.895354, 0.277927, 38.880734], [2.885267, 0.285064, 46.897687], [0.017334, 3.186087, 30.784716], [0.024146, 3.197427, 38.880734], [0.020087, 3.199874, 46.939297]]}}, "run_times": ["r²SCAN relaxation of a strained layer in the DFT code, 4 runs (20 atoms): 63 to 123 s each on 16 vCPUs (Intel Xeon).", "r²SCAN bands and permittivity of a strained layer in the DFT code, 2 runs (20 atoms): 111 to 232 s each on 16 vCPUs (Intel Xeon).", "r²SCAN, HSE06, dielectric-dependent hybrid and spin–orbit levels of a strained layer in the DFT code, 2 runs (20 atoms): 206 to 414 s each on 16 vCPUs (Intel Xeon).", "r²SCAN relaxation of the superlattice (120 atoms): 388 s on 16 vCPUs (Intel Xeon).", "r²SCAN levels of a strained layer in the DFT code, without and with spin–orbit coupling, 2 runs (20 atoms): 6 to 20 s each on 32 vCPUs (AMD EPYC, Intel Xeon).", "dielectric-dependent hybrid levels of a strained layer in the DFT code, without and with spin–orbit coupling, 2 runs (20 atoms): 28 to 34 s each on 32 vCPUs (AMD EPYC)."]}